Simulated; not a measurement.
{"formula": "CaLa2Te4", "space_group": "I-42d", "property": "piezoelectric response", "method": {"name": "r²SCAN+rVV10, from the Berry phases and stresses of strained cells, the Born charges and the vibrations at Γ, at 0 K, with the response to a field in r²SCAN", "program": "dft", "known_error": "In our tests of r²SCAN on three crystals like wurtzite, d₃₃ was 2 to 20% from the measured one, and a soft crystal's coefficients, or those whose electrons' and atoms' parts largely cancel, can be much further off."}, "notes": ["The coefficients are the independent ones of one domain, in Voigt's notation, with x along a and y in the plane of a and b. e is for a held strain, and d for a free crystal. Both change sign in the inverted crystal.", "The values leave out spin–orbit coupling.", "The remaining notes are on the crystal's structure and ground state.", "The gap in r²SCAN+rVV10 is typically 20 to 30% too narrow, by our tests.", "With spin–orbit coupling a gap in r²SCAN+rVV10 is usually too narrow, so it needn't be nearer the real one than the gap without."], "structure": {"cell": {"a": 9.598, "c": 9.735}, "sites": [["Ca", "4a", 0, 0, 0], ["La", "8d", 0.3739, 0.25, 0.125], ["Te", "16e", 0.0738, 0.1798, 0.3021]], "relaxed_in": "r²SCAN+rVV10", "starting_structure": "a calculated one from the Materials Project"}, "values": {"largest_longitudinal_e_C_per_m2": 0.32, "largest_longitudinal_d_pC_per_N": 7.4, "largest_shear_d_pC_per_N": 14.1, "size_of_hydrostatic_d_pC_per_N": 0.0, "largest_longitudinal_g_mV_m_per_N": 38.7, "largest_thickness_coupling_k2_percent": 0.7, "largest_shear_thickness_coupling_k2_percent": 1.9, "largest_clamped_film_e31f_C_per_m2": 0.39, "largest_harvesting_figure_GPa": 0.75, "e_C_per_m2": {"e14": -0.25, "e36": -0.31}, "d_pC_per_N": {"d14": -12.3, "d36": -14.1}, "elastic_constants_GPa": {"C11": 99.1, "C12": 23.0, "C13": 25.6, "C33": 91.0, "C44": 20.7, "C66": 22.3}}, "ground_state": {"method": "r²SCAN+rVV10", "program": "dft", "energy_above_hull_meV_per_atom": 19, "magnetic_order": "none"}, "notes_on_the_results": {"notes": ["The longitudinal e is largest in size along (x, y, z) = (0.58, 0.58, 0.58), at −0.32 C/m². Of that, −0.17 comes from the electrons with the atoms held, and −0.15 from the atoms' shifts, to which the vibration at 105 cm⁻¹ (74% Te and 26% La, by kinetic energy) gives −0.21.", "A plate's most nearly longitudinal thickness vibration has a coupling k² of up to 0.7%, with the plate's normal along (x, y, z) = (0.58, 0.58, 0.58). Along it, the static permittivity with the cell held is 21.4, and the stiffness against stretching is 77 GPa. A shear thickness vibration's k² is up to 1.9%, with the normal along (x, y, z) = (0.72, 0.00, 0.69). Its motion is along (x, y, z) = (0.00, 1.00, 0.00), with an e of 0.28 C/m² in size and a stiffness at zero field of 21.5 GPa. The static permittivity along that normal is 22.1.", "In a film that its substrate holds in the plane, the transverse coefficient e₃₁,f, which is the charge on its faces for a stretch in the plane, is up to 0.39 C/m² in size, with the film's normal along (x, y, z) = (0.39, 0.39, 0.83). With that normal, e₃₁,f is +0.39 C/m² for a stretch along (x, y, z) = (0.71, −0.71, 0.00), against +0.06 for one across that. Of the +0.39, +0.19 comes from the electrons with the atoms held, and +0.20 from the atoms' shifts, to which the vibration at 103 cm⁻¹ (46% Te, 43% Ca and 11% La, by kinetic energy) gives +0.36. The harvesting figure e₃₁,f²/ε is up to 0.75 GPa, with the normal along (x, y, z) = (0.41, 0.41, 0.81), where the film's relative permittivity is 23.2.", "In size, the largest longitudinal d is 7.4 pC/N, along (x, y, z) = (0.58, 0.58, 0.58). The largest voltage coefficient g of a plate with electrodes on its faces, which is d over the free crystal's permittivity, both along its normal, is 38.7 mV m/N, along (x, y, z) = (0.59, 0.59, 0.55). The largest shear coefficient of any cut is 14.1 pC/N in size, with the field along c, and the shear in the plane normal to the field. The crystal isn't polar, so an equal pressure on all sides gives no polarisation."]}, "run_times": {"this_property": ["r²SCAN+rVV10 finite-difference Γ-point phonons with their ground state (14 atoms, 32 k-points): 75 s on 16 vCPUs (AMD EPYC).", "r²SCAN DFPT permittivity and Born charges with their ground state (14 atoms, 32 k-points, further k-points of its own for the field's response): 73 s on 4 vCPUs (Intel Xeon Platinum 8488C).", "r²SCAN+rVV10 single point with Berry-phase polarisation, 3 runs (14 atoms, 4×4×4 k-mesh): 24 to 32 s each on 4 vCPUs (AMD EPYC), summing to 87 s.", "r²SCAN+rVV10 single point with Berry-phase polarisation, 2 runs (14 atoms, 4×4×4 k-mesh): 17 to 19 s each on 16 vCPUs (AMD EPYC).", "Together these used 40 vCPU-minutes."]}}